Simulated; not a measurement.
{"formula": "CaZr4Zn5", "space_group": "P4/mmm", "property": "relaxed structure and formation energy", "method": {"name": "r²SCAN", "program": "dft", "known_error": "On alloys and other crystals with few anions or none in our tests, it missed measured formation enthalpies by 0.05 eV per atom and volumes by 1.5% on average. Its competing phases and elements may have used any of our builds. Put on one zero, their energies agreed within 0.13 meV per atom in nine of ten, but about one magnetic run in fifty ended in another state."}, "notes": ["A learned potential took the relaxation's first steps, and DFT finished it. No distortion of lower symmetry was looked for, except any that an order of spins or orbitals brings, so the crystal may be unstable against one.", "The hull is built from a list of measured and predicted phases of these elements, in the same method. Most of those were relaxed by a learned potential and then loosely by DFT, which in a few left the potential's cell as it was.", "In our tests the cohesive energies of 22 transition metals missed by 0.4 eV per atom on average, and a compound carries its elements' errors in proportion.", "The states at the Fermi level are averaged over about 0.1 eV.", "A label such as Zr1 counts that element's sites, in the structure's order.", "Our list of phases has no other structure of this formula, so none was compared."], "structure": {"cell": {"a": 3.382, "c": 16.864}, "sites": [["Ca", "1a", 0, 0, 0], ["Zr", "2g", 0, 0, 0.2088], ["Zr", "2g", 0, 0, 0.4034], ["Zn", "1d", 0.5, 0.5, 0.5], ["Zn", "2h", 0.5, 0.5, 0.1202], ["Zn", "2h", 0.5, 0.5, 0.3072]], "relaxed_in": "r²SCAN", "before_relaxation": {"source": "a calculated one from the Alexandria database", "space_group": "P4/mmm", "cell": {"a": 3.407, "c": 16.911}, "sites": [["Ca", "1a", 0, 0, 0], ["Zr", "2g", 0, 0, 0.2094], ["Zr", "2g", 0, 0, 0.4035], ["Zn", "1d", 0.5, 0.5, 0.5], ["Zn", "2h", 0.5, 0.5, 0.12], ["Zn", "2h", 0.5, 0.5, 0.3076]]}}, "values": {"formation_energy_eV_per_atom": -0.285, "energy_above_hull_meV_per_atom": 23, "cohesive_energy_eV_per_atom": 3.51, "band_gap_eV": 0.0, "states_at_fermi_level_per_eV_per_atom": 0.26, "unenhanced_sommerfeld_coefficient_mJ_per_K2_per_mol_of_atoms": 0.61, "density_g_per_cm3": 6.3, "volume_Å3_per_atom": 19.28, "magnetic_order": "none", "dimensions_of_bonding": 3, "is_polar": false, "nearest_neighbours_Å": {"Zr–Zn": 2.82, "Ca–Zn": 3.14}, "neighbours": {"Ca": "8 Zn at 3.14 Å, 4 Ca at 3.38 Å and 2 Zr at 3.52 Å", "Zr1": "8 Zn (4 at 2.82 and 4 at 2.91 Å), 5 Zr (1 at 3.28 and 4 at 3.38 Å) and 1 Ca at 3.52 Å", "Zr2": "8 Zn at 2.89 Å and 6 Zr (1 at 3.26, 1 at 3.28 and 4 at 3.38 Å)", "Zn1": "8 Zr at 2.89 Å and 2 Zn at 3.25 Å", "Zn2": "4 Zr at 2.82 Å, 4 Ca at 3.14 Å and 1 Zn at 3.15 Å", "Zn3": "8 Zr (4 at 2.89 and 4 at 2.91 Å) and 2 Zn at 3.15 and 3.25 Å"}, "lowest_mixture_of_other_formulas": [{"formula": "ZrZn", "space_group": "Pm-3m", "share_of_atoms": 0.72, "formation_energy_eV_per_atom": -0.322, "structure_is_from": "the Materials Project"}, {"formula": "Ca5Zn3", "space_group": "I4/mcm", "share_of_atoms": 0.16, "formation_energy_eV_per_atom": -0.191, "structure_is_from": "the Materials Project"}, {"formula": "ZrZn2", "space_group": "Fd-3m", "share_of_atoms": 0.12, "formation_energy_eV_per_atom": -0.374, "structure_is_from": "the Materials Project"}], "energy_above_that_mixture_meV_per_atom": 23}, "notes_on_the_results": {"notes": ["The formation energy is relative to fcc Ca, ω-Zr (lower in r²SCAN than its usual form) and hcp Zn.", "No lower state came from starting with parallel spins.", "Its electrons could fill whole bands, but these overlap the next by at least 0.99 eV."]}, "run_times": {"relaxation_and_ground_state": ["The learned potential PET-MAD, first guess at the structure, which DFT may not use (10 atoms): 11 s on 4 vCPUs (AMD EPYC).", "r²SCAN single point, 5 runs (10 atoms): from 12 s (256 k-points, light settings) to 20 s (256 k-points, spin-polarised, light settings) on 4 vCPUs (AMD EPYC), summing to 86 s.", "r²SCAN relaxation (10 atoms, 256 k-points, 5 steps): 11 s on 16 vCPUs (AMD EPYC).", "r²SCAN single point with band energies (10 atoms, 256 k-points, bands at 141 k-points): 8 s on 16 vCPUs (AMD EPYC).", "Together these used 12 vCPU-minutes."]}}